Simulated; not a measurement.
{"formula": "MgRh5", "space_group": "Cmmm", "property": "plasma frequency and Fermi velocity", "method": {"name": "r²SCAN", "program": "The DFT code and BoltzTraP2 26.3.1", "known_error": "In our tests on 28 metals, its plasma frequencies missed the measured ones by 13% in the median and were mostly too high, most of all in the magnets Fe and FeSn, at 1.7 and 2.6 times the measured."}, "notes": ["BoltzTraP2 interpolated the bands from 2621 irreducible k-points. The sums over the Fermi surface are at 300 K, without spin–orbit coupling. The plasma frequency is Drude's, unscreened. All electrons are taken to have one mean free path λ, which isn't calculated. Correlations that make electrons heavier are left out."], "structure": {"cell": {"a": 3.816, "b": 11.657, "c": 3.797}, "sites": [["Mg", "2a", 0, 0, 0], ["Rh", "2c", 0.5, 0, 0.5], ["Rh", "4i", 0, 0.3287, 0], ["Rh", "4j", 0, 0.1691, 0.5]], "relaxed_in": "r²SCAN", "starting_structure": "a calculated one from the Alexandria database"}, "values": {"plasma_frequency_eV": 4.64, "rms_fermi_velocity_1e5_m_per_s": 3.02, "resistivity_times_mean_free_path_1e-16_ohm_m2": 7.68, "lowest_plasma_frequency_eV": 3.47, "highest_plasma_frequency_eV": 5.31, "resistivity_times_mean_free_path_along_best_axis_1e-16_ohm_m2": 5.83, "resistivity_times_mean_free_path_along_worst_axis_1e-16_ohm_m2": 13.1}, "ground_state": {"method": "r²SCAN", "program": "dft", "energy_above_hull_meV_per_atom": 64, "magnetic_order": "none"}, "notes_on_the_results": {"notes": ["The plasma frequency is 5.31 eV along c, 4.94 along a and 3.47 along b, with a root mean square of 4.64. On their own k-mesh, these sums have 1.27 states per eV and atom at the Fermi level.", "The resistivity times λ is 5.83 × 10⁻¹⁶ Ω m² along c, 7.02 along a and 13.1 along b, with a harmonic mean of 7.68."]}, "run_times": {"this_property": ["r²SCAN single point with band energies, 4 runs (6 atoms, 540 k-points): from 27 s (bands at 156 k-points) to 37 s (bands at 320 k-points) on 4 vCPUs (Intel Xeon), summing to 2.0 min.", "r²SCAN single point with band energies, 4 runs (6 atoms, 540 k-points): from 8 s (bands at 375 k-points) to 19 s (bands at 1,311 k-points) on 16 vCPUs (Intel Xeon), summing to 57 s.", "BoltzTraP2, band interpolation and Boltzmann transport, 4 runs (6 atoms, 8 bands): from 5 s (156 irreducible k-points) to 39 s (2,621 irreducible k-points) on 4 vCPUs (Intel Xeon), summing to 62 s.", "Together these used 28 vCPU-minutes."]}}